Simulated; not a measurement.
{"property": "migration barrier of a dopant or an impurity", "host": "GeO2", "host_structure": "rutile", "guest": "Si", "defect": "interstitial Si", "charge": 4, "unpaired_electrons": 0, "choice_of_charge": "A rough first look in r²SCAN tried the charges +4, +2 and 0, and set aside 0, for which it had no lowest form that held its carriers. This one was taken as the lowest of the rest over part of the gap. It needn't be the stable one at a given Fermi level.", "definition": "The highest point of the lowest path that was found on which the guest can travel without end in at least one direction, counted from the defect's lowest form (a form is a relaxed local minimum), at a fixed charge and spin. As for diffusion in equilibrium, the path needn't pass through that form, though a guest that starts there has to get out of it first. The guest may take a host atom's site while that atom stays beside it (within 3.3 Å for the lowest form, unless the path has a lower one, and about 4.7 Å on the way, or 0.3 Å more in the larger cell). It leaves out the energy to form the defect, and any trapping at others.", "method": "Plane-wave PAW DFT in our DFT code, on the host's r²SCAN lattice, with the supercell fixed and all atoms free. Forms were relaxed from many starts and joined by climbing-image elastic bands, in r²SCAN at 420 eV, in 96 sites with one mean-value k-point. The search then went on from its low forms and hops in 288 sites with one mean-value k-point. In all it took 111 relaxations and 88 bands in r²SCAN. r²SCAN's barrier is from single points on the deciding structures, at 520 eV with 2×2×2 k-points. HSE06's adds to each of those the change from r²SCAN to HSE06 in the 96-site cell, where both relaxed the forms and the bands. HSE06 had no search of its own. The barrier has no spin polarisation. Single points at 420 eV, with the searches' k-points, then tested the lowest form and the highest saddle against r²SCAN's triplet and, if that lay under 2.5 eV above, against a start with opposite spins. Warnings about magnetism can come from those. A charged cell has a uniform background, and no correction, which would nearly cancel in a barrier. There is no zero-point, thermal, spin–orbit or added dispersion term.", "known_errors": "Against measured barriers of interstitials, r²SCAN missed 13 in covalent semiconductors, mostly silicon, by 0.11 eV on average (at worst 0.75 too low); 5 of H, Li and He in TiO₂, SnO₂ and In₂O₃ by 0.42 eV on average (at worst 1.15 too low); and 10 loosely measured ones, most in nitrides, by 0.43 eV on average (at worst 1.15 too low). HSE06 did about as well. None was of a halogen or in HfO₂, ZrO₂ or Al₂O₃, and a measured barrier can include trapping or be along a harder direction. The search can miss a lower form or path. A second one, with other random starts and twice the effort, moved 3 of 97 barriers by over 0.1 eV. VASP, on the same structures, came within 0.02 eV of 18 r²SCAN barriers of closed-shell defects in hosts with a gap, on average, and 0.11 at worst.", "migration_barrier_eV": {"r2SCAN": 0.92, "HSE06": 0.9}, "r2SCAN_barrier_is_for_travel": "along [0 0 1]", "directions": {"about": "These are r²SCAN's as relaxed, and those by extent count from form A. Directions and planes are in the conventional cell, and stand for their equivalents, which together may span more dimensions than one path does. All but the lowest had a lighter search, and so are upper bounds.", "r2SCAN_barriers_by_extent_of_travel_eV": {"along [0 0 1]": 0.92, "in all three dimensions": 1.76}}, "path": {"about": "Structures and energies here are r²SCAN's as relaxed, before the final single points, and energies count from form A. A letter stands for all of a form's copies by symmetry, and a hop may be taken either way. Up to five of the lowest forms are listed, with those on the path. Other atoms than those named may lie well off their sites.", "forms": {"A": {"r2SCAN_energy_eV": 0.0, "is": "Si between the sites, with a displaced Ge atom 3.2 Å from it. Nearest to the guest are 4 O at 1.61 to 1.69 Å."}, "B": {"r2SCAN_energy_eV": 0.35, "is": "Si between the sites. Nearest to the guest are 6 O at 1.68 to 1.83 Å."}, "C": {"r2SCAN_energy_eV": 0.55, "is": "Si on a site of Ge, with a displaced Ge atom 2.8 Å from it. Nearest to the guest are 6 O at 1.71 to 1.95 Å."}, "D": {"r2SCAN_energy_eV": 0.57, "is": "Si on a site of Ge, with a displaced Ge atom 3.0 Å from it. Nearest to the guest are 6 O at 1.71 to 1.96 Å."}, "E": {"r2SCAN_energy_eV": 0.72, "is": "Si 0.4 Å from a site of Ge, with a displaced Ge atom 2.6 Å from it. Nearest to the guest are 5 O at 1.63 to 1.87 Å."}}, "hops": [{"hop": 1, "between": ["B", "A"], "largest_moves": "Ge by 1.3 Å and Si by 0.8 Å", "r2SCAN_energies_along_it_eV": [0.35, 0.78, 0.38, 0.12, 0.0]}, {"hop": 2, "between": ["B", "B"], "largest_moves": "Si by 1.4 Å", "r2SCAN_energies_along_it_eV": [0.35, 0.75, 0.92, 0.75, 0.35], "is_the_highest": true}], "a_sequence_of_hops_that_repeats": [1, 2, 1], "at_the_highest_saddle": "Nearest to the guest are 4 O at 1.64 Å."}, "r2SCAN_as_relaxed_by_sites_in_the_supercell_eV": {"96": 0.62, "288": 0.92, "96, for the larger cell's form and saddle": 0.62}, "structures": {"about": "The cells are the host's r²SCAN ones. The atoms are those within 4.5 Å of the guest, in Å from it, as r²SCAN relaxed them. The saddle needn't lie beside the lowest form.", "space_group": "P4_2/mnm (136)", "conventional_cell_ang": [[4.41, 0.0, 0.0], [0.0, 4.41, 0.0], [0.0, 0.0, 2.87]], "supercell_ang": [[8.821, 8.821, 8.609], [8.821, -8.821, -8.609], [-8.821, 8.821, -8.609]], "lowest_form": ["Si 0.00 0.00 0.00", "O -1.61 -0.10 0.00", "O 0.59 -0.59 -1.39", "O 0.59 -0.59 1.40", "O 0.96 1.39 0.00", "O -1.11 2.02 -1.41", "O -1.11 2.02 1.41", "Ge 2.15 0.72 -1.51", "Ge 2.15 0.72 1.51", "O 2.84 -0.14 0.00", "Ge -2.58 0.74 -1.47", "Ge -2.58 0.74 1.47", "Ge -0.36 3.05 0.00", "O -1.18 -2.45 -1.44", "O -1.18 -2.45 1.44", "O 1.25 -2.83 0.00", "Ge -0.44 -3.15 0.00", "Ge -0.27 -1.52 2.85", "Ge -0.27 -1.52 -2.85", "O -1.62 -0.18 2.82", "O -1.62 -0.18 -2.82", "O 1.13 1.54 -2.84", "O 1.13 1.54 2.84", "O -3.36 1.57 0.00", "O 0.61 3.73 -1.41", "O 0.61 3.73 1.41", "O 2.84 -0.19 -2.89", "O 2.84 -0.19 2.89", "Ge -0.25 2.90 -2.86", "Ge -0.25 2.90 2.86", "O -3.83 -0.66 1.42", "O -3.83 -0.66 -1.42", "O 1.11 -2.84 -2.81", "O 1.11 -2.84 2.81", "O 3.31 2.09 -1.41", "O 3.31 2.09 1.41", "O 3.34 -2.36 -1.43", "O 3.34 -2.36 1.43", "O 0.58 -0.66 4.26", "O 0.58 -0.66 -4.26", "O -3.39 -2.88 0.00"], "highest_saddle": ["Si 0.00 0.00 0.00", "O 0.79 1.27 0.67", "O -1.27 0.79 -0.67", "O 1.27 -0.79 -0.67", "O -0.79 -1.27 0.67", "O 0.83 1.39 -2.07", "O -0.83 -1.39 -2.07", "O -1.39 0.83 2.07", "O 1.39 -0.83 2.07", "Ge -2.56 0.03 0.79", "Ge 0.03 2.56 -0.79", "Ge 2.56 -0.03 0.79", "Ge -0.03 -2.56 -0.79", "Ge 2.29 0.05 -2.19", "Ge -2.29 -0.05 -2.19", "Ge -0.05 2.29 2.19", "Ge 0.05 -2.29 2.19", "O 3.07 0.86 -0.70", "O 0.86 -3.07 0.70", "O -3.07 -0.86 -0.70", "O -0.86 3.07 0.70", "O -1.34 0.82 -3.54", "O 1.34 -0.82 -3.54", "O 0.82 1.34 3.54", "O -0.82 -1.34 3.54", "O -0.90 3.09 -2.19", "O 3.09 0.90 2.19", "O -3.09 -0.90 2.19", "O 0.90 -3.09 -2.19", "O -3.62 1.43 0.71", "O 1.43 3.62 -0.71", "O -1.43 -3.62 -0.71", "O 3.62 -1.43 0.71", "Ge 0.00 2.19 -3.60", "Ge 0.00 -2.19 -3.60", "Ge 2.19 0.00 3.60", "Ge -2.19 0.00 3.60", "O 1.35 3.53 2.12", "O -3.53 1.35 -2.12", "O 3.53 -1.35 -2.12", "O -1.35 -3.53 2.12"]}, "warnings_in_any_run_including_those_set_aside": {"cutoff_below_recommended": "The cutoff of 420 eV is below the recommended 500 eV.", "lost_moment": "An atom or the cell lost its initial magnetic moment.", "neb_end_point": "The first end point is at least 0.107 eV higher than another geometry on the same side of the energy maximum, so the barrier from this end point is underestimated."}, "run_times": ["a first look at one charge, with several r²SCAN relaxations side by side, in our DFT code (97 atoms): 435 s on 16 vCPUs (AMD EPYC).", "a stretch of the search, which is many r²SCAN relaxations and elastic bands, in our DFT code, 2 runs (97 to 289 atoms): 4,767 to 5,086 s each on 16 vCPUs (AMD EPYC).", "r²SCAN single point, in our DFT code, 2 runs (97 atoms): 20 to 21 s each on 16 vCPUs (AMD EPYC).", "r²SCAN single point, at the higher cutoff and on the finer mesh, in our DFT code, 2 runs (289 atoms): 381 to 386 s each on 16 vCPUs (AMD EPYC).", "relaxations in r²SCAN and then in HSE06, in our DFT code (97 atoms): 79 s on 16 vCPUs (AMD EPYC).", "elastic bands in r²SCAN and then in HSE06, with their ends' relaxations, in our DFT code (97 atoms): 293 s on 16 vCPUs (AMD EPYC).", "HSE06 single point, in our DFT code (97 atoms): 50 s on 16 vCPUs (AMD EPYC).", "r²SCAN single points that test a closed shell against spin-polarised states, in our DFT code, 3 runs (97 to 289 atoms): 42 to 418 s each on 16 vCPUs (AMD EPYC)."]}